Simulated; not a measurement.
{"formula": "Rb2GeBr6", "space_group": "Fm-3m", "property": "spin–orbit splittings at the band edges", "method": {"name": "r²SCAN with spin–orbit coupling", "program": "dft", "known_error": "In our tests on 11 semiconductors with no atom heavier than tellurium, r²SCAN's split-off energies were typically 5% under the measured ones (in Carrier and Wei, arXiv:cond-mat/0403409), while its gaps are usually too narrow, and its spin splittings have had only one test against measurement (Sakano et al., arXiv:1205.3005)."}, "notes": ["The bands, and so the gap, were made self-consistent with spin–orbit coupling, with no atom moved.", "The crystal has an inversion, which with time reversal keeps every level twofold, so no band's spins are split."], "caution": "The crystal's structure or ground state is in some doubt; see the notes after the results.", "structure": {"cell": {"a": 10.384}, "sites": [["Rb", "8c", 0.25, 0.25, 0.25], ["Ge", "4a", 0, 0, 0], ["Br", "24e", 0.2398, 0, 0]], "relaxed_in": "r²SCAN+rVV10", "starting_structure": "a calculated one from the Alexandria database"}, "values": {"r²SCAN_gap_without_the_coupling_eV": 0.9, "r²SCAN_gap_with_the_coupling_eV": 0.83, "valence_top_at": "Γ", "conduction_bottom_at": "Γ", "valence_split_off_energy_eV": 0.33, "valence_spin_splitting_meV": 0, "valence_spin_splitting_coefficient_α_eV_Å": 0, "conduction_spin_splitting_meV": 0, "conduction_spin_splitting_coefficient_α_eV_Å": 0}, "ground_state": {"method": "r²SCAN+rVV10", "program": "dft", "energy_above_hull_meV_per_atom": 0, "magnetic_order": "none"}, "notes_on_the_results": {"notes": ["Without the coupling, the valence edge at Γ is a threefold level. With it, the edge there is fourfold, counting spins, and a twofold level lies 333 meV lower, which is the split-off energy.", "Without the coupling, the conduction edge isn't a threefold level that lies clear of the other bands, so it gets no split-off energy.", "The remaining notes are on the crystal's structure and ground state.", "At its size, the gap in r²SCAN+rVV10 is typically 20 to 40% too narrow, by our tests, and can be under half the real one."]}, "run_times": {"this_property": ["r²SCAN single point, 2 runs (9 atoms): 4 s (3×3×3 k-mesh) and 6 s (5×5×5 k-mesh) on 4 vCPUs (AMD EPYC).", "r²SCAN single point with band energies, 2 runs (9 atoms, 5×5×5 k-mesh): 5 s (bands at 2 k-points) and 8 s (bands at 32 k-points) on 4 vCPUs (AMD EPYC).", "r²SCAN+SOC single point with band energies (9 atoms, 4×4×4 k-mesh, with a search for the band edges over many further k-points): 6 s on 16 vCPUs (AMD EPYC).", "Together these used 3.1 vCPU-minutes."]}}